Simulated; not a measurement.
{"film": "amorphous In–Ga–Zn oxide (In:Ga:Zn = 3:1:2)", "defect": "one H in an oxygen vacancy", "method": "Plane-wave PAW DFT in VASP 6.6.1, with the potentials In_d, Ga_d_GW, Zn, O and H, at 450 eV, in a periodic amorphous cell of about 72 metal atoms, made self-consistent at the one k-point (¼, ¼, ¼). Each run begins with a rough one in PBEsol, which in a charged cell gives a BRMIX warning, as it starts from neutral atoms. Every run is a single point at a structure that r²SCAN relaxed in our DFT code, in a cell that a learned potential had quenched. A defect's structure is a minimum from a search about one site. It needn't be the lowest there, nor its charge the stable one. The cell has one defect for about 100 O, and a uniform background cancels any charge. Its O are matched to the perfect film's by the least movement, which also names any vacant site, and a distance from the defect is from the nearest of that site and its H. r²SCAN and LAK are meta-GGAs, and HSE06 is a screened hybrid. A shift is a core electron's binding energy, as XPS sees it, less its element's mean in the perfect cell. An initial-state shift has no hole, and is that of the depth of r²SCAN's 1s level, for the metals too. A shift with the hole comes from the cost in total energy of taking an electron from one atom's O 1s, In 3d, Ga 2p or Zn 2p shell and out of the cell, while the valence electrons relax, without spin, and the atoms and the other core electrons are held. That cost less the 1s level's depth is set against its mean over eight O, or two atoms of that metal, drawn at random from the perfect cell, and the difference is added to the initial-state shift. A defect's cell is aligned with the perfect one on the levels of the half of the atoms that lie furthest from the defect. The atoms described are any hydroxyl's O, the nearest metal to any H on metal and, where electrons are trapped, the nearby metal or pair of metals whose spheres gain most s electrons in r²SCAN. Beside an H, those must also match the metals that hold the electrons in our DFT code. If that leaves no O or no metal, the most changed one is added, which is that within 4 Å whose 1s level the defect moves most, up or down. In, Ga and Zn count as bonded to O within 2.65, 2.35 and 2.5 Å, and to H within 2.45, 2.2 and 2.25, and H to O within 1.3.", "film's_making": "The film is modelled by 7 cubic, periodic and stoichiometric cells of 168 atoms, with no surface and no hydrogen of their own. A learned potential cooled each from a melt, at 10 K/ps from 1,900 to 700 K, at no pressure. 1 more of this film's cells was dropped for beginning to crystallise. r²SCAN relaxed the cells to zero pressure, though a cube keeps a shear stress of about 1 GPa, and aged them: it put a vacancy (neutral, and +2) or a proton at each O, or a hydride beside each metal atom, relaxed, undid that and relaxed again, and kept any form that was over 0.04 eV lower with no O–O or metal–metal bond. A wider search can still find lower ones. A sputtered or ALD film isn't made so, and its structure may differ.", "known_errors": "An initial-state shift can have the wrong sign beside a defect: in our first 450 or so defects, r²SCAN's hole added 0.4 to 1.0 eV at a hydroxyl, and took 0.3 to 1.0 eV from a metal with trapped electrons, 0.2 ± 0.1 from a hydride's metal and 0.1 ± 0.2 from an O beside a vacancy. Beside a charged defect that was alone, with no free carriers, the shifts would be roughly 0.2 eV higher for each positive charge and lower for each negative one, which can be 100% of them, and that isn't added. The few drawn atoms leave the zero of the shifts with a hole unsure by about 0.04 eV, or 8% of a shift of 0.5 eV. In five defects' cells, a cutoff of 600 eV or four k-points moved r²SCAN's shifts by at most 0.01 eV, or 2% of their mean size. Between gases, such shifts were within about 5% of those of PySCF with all electrons, though each metal had only two or three gases. No larger cell was tried, and no second code has repeated a film.", "lab_check": "Against hydroxyls' measured O 1s shifts in eight crystalline hydroxides and oxyhydroxides, r²SCAN's were 14% (0.16 eV) off on average, mostly too small, which passes our bar of 25%. LAK's and HSE06's were 12% off. In amorphous InGaZnO₄, ZnGa₂O₄ and ZnAl₂O₄, seven separations of O 1s from a metal's line, less the same in that metal's own oxide, were 92% (0.23 eV) off in r²SCAN, which misses that bar, though the sources themselves scatter by 0.1 to 0.3 eV. The shifts of metal–metal bonds in GaSe and InSe had the right sign and were 33% too small, but are too few for a test. No shift at a vacancy or a hydride was checked.", "series": "XPS shifts: single H atoms in oxygen vacancies in amorphous In–Ga–Zn oxide (In:Ga:Zn = 3:1:2)", "cell": {"name": "cell 2, site 148", "atoms_with_no_defect": "In36 Ga12 Zn24 O96", "side_Å": 12.87, "film's_density_g/cm³": 6.19}, "charge": "−1", "hydrogen_is": "H on metal", "metals_about_the_vacant_site_in_the_perfect_film": "In2GaZn", "atoms_within_4_Å_of_the_defect_or_described_below,_by_their_numbers_in_this_cell,_xyz_in_Å": "the vacant site: 0.22 -0.81 -0.19; H 167: 0.00 0.00 0.00; Zn 61: 1.54 0.57 -0.32; In 19: -1.45 0.01 1.09; Ga 37: 0.95 -2.47 0.19; In 11: -1.01 -1.96 -1.39; O 144: 2.51 -1.55 -0.22; O 159: 0.46 2.11 -1.22; O 110: -0.10 0.06 2.73; O 120: -2.74 -0.60 -0.70; O 163: -1.75 -2.25 1.40; O 119: 1.03 -2.49 2.08; O 160: 2.55 0.68 1.40; O 107: -2.03 2.12 0.67; O 166: -0.91 -0.32 -3.01; O 161: 2.30 0.55 -2.14; Zn 69: -1.36 2.73 -1.10; In 7: 0.54 1.37 -3.21; O 165: 1.53 -4.07 -0.59; In 15: 1.91 -0.65 3.06; Ga 43: -0.74 -2.70 2.84; O 104: -3.39 -0.09 2.00", "about_this_form": ["A wider search in r²SCAN has since found a lower form at this site and charge.", "Its H is bonded as at charge +1, and metals nearby trap the two further electrons. Except in Ga-rich films with no In, such forms nearly always lie over their site's form at +1 in HSE06, even with the Fermi level at the conduction edge."], "atoms": [{"line": "O 1s of atom 165", "is": "the most changed O within 4 Å", "neighbours_(and_how_many_O_each_metal_has)": "Ga at 1.87 Å (3 O), In at 2.06 Å (5 O), In at 2.15 Å (6 O)", "from_the_defect_Å": 3.54, "in_the_perfect_film": "Ga at 1.85 Å (4 O), In at 2.12 Å (5 O), In at 2.45 Å (6 O)", "moved_from_there_Å": 0.87, "initial-state_shift_in_r²SCAN_eV": -0.15, "of_which_the_change_from_the_perfect_film_eV": -0.66, "shift_with_the_hole_eV": {"r²SCAN": -0.16, "LAK": -0.14, "HSE06": -0.14}}, {"line": "Zn 2p of atom 61", "is": "the nearest metal to an H on metal", "neighbours": "O at 1.98, 2.00, 2.09 and 2.33 Å; H at 1.67 Å; nearest metal Ga at 2.99 Å", "from_the_defect_Å": 1.67, "in_the_perfect_film": "O at 1.98, 1.98, 2.01 and 2.01 Å; nearest metal Ga at 2.93 Å", "moved_from_there_Å": 0.08, "initial-state_shift_in_r²SCAN_eV": 0.48, "of_which_the_change_from_the_perfect_film_eV": 0.52, "shift_with_the_hole_eV": {"r²SCAN": 0.23, "LAK": 0.25, "HSE06": 0.21}}, {"line": "In 3d of atom 11", "is": "a metal with a share of the trapped electrons", "neighbours": "O at 2.22, 2.30, 2.31 and 2.42 Å; nearest metal Ga at 2.57 Å", "from_the_defect_Å": 2.07, "in_the_perfect_film": "O at 2.10, 2.13, 2.26, 2.27, 2.38 and 2.45 Å; nearest metal Ga at 2.90 Å", "moved_from_there_Å": 0.14, "s_electrons_gained_in_r²SCAN": 0.21, "initial-state_shift_in_r²SCAN_eV": 0.62, "of_which_the_change_from_the_perfect_film_eV": -0.26, "shift_with_the_hole_eV": {"r²SCAN": 0.14, "LAK": 0.19, "HSE06": 0.11}}, {"line": "Ga 2p of atom 37", "is": "a metal with a share of the trapped electrons", "neighbours": "O at 1.86, 1.87 and 1.90 Å; nearest metal In at 2.57 Å", "from_the_defect_Å": 1.85, "in_the_perfect_film": "O at 1.82, 1.83, 1.85 and 1.88 Å; nearest metal Zn at 2.95 Å", "moved_from_there_Å": 0.54, "s_electrons_gained_in_r²SCAN": 0.07, "initial-state_shift_in_r²SCAN_eV": 0.09, "of_which_the_change_from_the_perfect_film_eV": -0.03, "shift_with_the_hole_eV": {"r²SCAN": -0.42, "LAK": -0.47, "HSE06": -0.44}}], "other_atoms_within_4_Å": {"columns": "the atom (and its neighbours), its distance from the defect in Å, its initial-state shift in r²SCAN, and the change in that from the perfect film, in eV", "rows": ["In 19 (5 O and 1 H, was 6 O) 1.81 0.08 0.21", "O 144 (In2GaZn, was In2Ga) 2.41 -0.21 -0.03", "O 159 (In2Zn2) 2.48 -0.16 -0.04", "O 110 (In3) 2.73 -0.45 0.01", "O 120 (In3Ga) 2.89 -0.05 0.19", "O 163 (InGaZn) 2.91 -0.33 -0.10", "O 119 (InGa2Zn) 2.94 0.44 -0.17", "O 160 (In3Zn) 2.99 0.10 0.04", "O 107 (In2Zn2) 3.01 0.00 0.05", "O 166 (In3Ga) 3.08 0.56 0.07", "O 161 (InGaZn2) 3.16 -0.34 0.03", "Zn 69 (4 O) 3.25 0.03 0.14", "In 7 (5 O) 3.53 0.29 0.05", "In 15 (6 O) 3.67 0.34 0.17", "Ga 43 (4 O) 3.70 -0.27 -0.08", "O 104 (InGaZn2) 3.94 0.34 0.02"]}, "initial-state_shifts_in_r²SCAN_of_the_cell's_95_O": {"mean_change_from_the_perfect_film_of_the_12_within_4_Å_eV": -0.05, "greatest_eV": {"here": 0.94, "at_the_same_sites_in_the_perfect_film": 1.02}, "number_over_+0.8_eV": {"here": 1, "at_the_same_sites_in_the_perfect_film": 1}}, "rough_addition_to_the_shifts_beside_the_defect_if_it_were_alone,_with_no_background_or_free_carriers,_as_a_point_charge_in_the_film's_calculated_static_permittivity_eV": -0.19, "mean_seconds_for_one_hole_on_16_vCPUs,_with_the_last_two_starting_from_r²SCAN's_orbitals": {"the start in PBEsol": 244, "r²SCAN": 441, "LAK": 540, "HSE06": 2600}, "run_times": ["r²SCAN ground state, with core levels and field gradients, in VASP, 2 runs (168 atoms): 549 to 663 s each on 16 vCPUs (AMD EPYC).", "single points with a core hole in r²SCAN, then LAK, then HSE06, in VASP, 4 runs (168 atoms): 2,084 to 5,437 s each on 16 vCPUs (AMD EPYC, Intel Xeon).", "LAK ground state, with core levels and field gradients, in VASP (168 atoms): 848 s on 16 vCPUs (AMD EPYC).", "HSE06 ground state, with core levels and field gradients, in VASP (168 atoms): 2,737 s on 16 vCPUs (Intel Xeon)."]}